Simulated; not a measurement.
{"material": "amorphous Sn₀.₈La₀.₂O₁.₉ on 4H-SiC", "family": "amorphous insulators on GaN and silicon carbide", "design": {"channel": "4H-SiC", "host": "Sn", "guest": "La", "share": 0.2, "nitrogen": 0}, "what": "one periodic stack of amorphous Sn₀.₈La₀.₂O₁.₉ and 4H-SiC(0001), with two interfaces", "formula": "La6Sn24C120H24O69Si120", "method": "Quenched from the melt with the learned potential PET-MAD, and partly relaxed in r²SCAN with the channel's inner planes held. The barriers use this stack's line-up, HSE06 edges for the channel, and dielectric-dependent PBE0 edges for the vibrating glass. The channel is two mirrored halves, whose backs are capped with hydrogen and face each other across a gap.", "check_against_measurements": {"summary": "Barriers for holes were compared with 18 photoemission values from three groups, mostly of simple oxides on GaN. A change of insulator within one group's values was 0.63 eV off, against 1.03 eV for predicting no change, but among the metal oxides alone it was hardly better than predicting no change. Barriers for electrons failed the same check (1.6 eV off, no better than no change), and oxynitrides, the interface's own dipole and the other properties are unchecked.", "properties": {"barrier for holes": {"bar": "missed, with an error in a change of 0.63 eV, where 0.5 was allowed and predicting no change gives 1.03", "least_change_taken_as_resolved": "0.65 eV"}}, "failed": {"barrier for electrons": "an error in a change of 1.63 eV, against a bar of 0.50 and 1.60 for predicting no change"}}, "known_limit": "Against 12 measured cases on GaN and SiC, ten of this method's conduction edges were within about 0.8 eV, as often high as low. MgO's was about 3 eV too low, and that of an oxide of Al and Ti 1.5 eV too high. So a change in the barrier for electrons between insulators was no better than predicting none.", "caveats": ["By our own rule, a cell is partly crystallised if its cations' strongest Bragg peak is over half a perfect crystal's. Glassy ones have 0.15 to 0.4 of it, and some lie between.", "The hybrid's gaps of these glasses can miss those of real films by about 2 eV either way. Silica's is 9.9 eV against a measured 8.9 (Afanas'ev and Stesmans, 2000), and MgO's barriers on GaN are 2.3 eV for holes and 0.1 for electrons, against a measured 1.2 and 2.8 (Supardan and colleagues, 2019)."], "quench_ps": 13.8, "partly_crystallised": false, "strongest_bragg_peak_of_the_cations": 0.254, "barriers_ev": {"electrons": -1.74, "holes": 2.201}, "r2scan_gap_at_one_k_point_ev": 1.297, "largest_force_left_ev_angstrom": 0.415, "structure_from_learned_potential": {"lattice_angstrom": [[9.228, 5.328, 0.0], [-9.228, 5.328, 0.0], [0.0, 0.0, 43.043]], "sites_fractional": [["Si", 0.0001, 0.5005, 0.6384], ["Si", 0.1571, 0.8297, 0.6394], ["Si", 0.0007, 0.0046, 0.6354], ["Si", 0.1659, 0.3366, 0.6371], ["Si", 0.3351, 0.6747, 0.6396], ["Si", 0.3332, 0.1746, 0.6392], ["Si", 0.4984, 0.5063, 0.6357], ["Si", 0.6666, 0.8364, 0.6354], ["Si", 0.4986, 0.0024, 0.6376], ["Si", 0.6664, 0.3379, 0.6362], ["Si", 0.8301, 0.6699, 0.6354], ["Si", 0.8303, 0.1698, 0.6345], ["C", 0.1661, 0.6684, 0.6235], ["C", 0.3292, 0.0019, 0.6249], ["C", 0.1686, 0.172, 0.6219], ["C", 0.3306, 0.5051, 0.6225], ["C", 0.4992, 0.8371, 0.6223], ["C", 0.4992, 0.3377, 0.6222], ["C", 0.6642, 0.6698, 0.6206], ["C", 0.8323, 0.0034, 0.6209], ["C", 0.6631, 0.1688, 0.6214], ["C", 0.835, 0.503, 0.6222], ["C", 0.9984, 0.836, 0.6214], ["C", 0.9995, 0.3354, 0.622], ["Si", 0.1666, 0.667, 0.5794], ["Si", 0.3321, 0.0002, 0.5797], ["Si", 0.1677, 0.1679, 0.5785], ["Si", 0.3325, 0.5012, 0.5788], ["Si", 0.4992, 0.8336, 0.5786], ["Si", 0.4994, 0.3337, 0.5786], ["Si", 0.6661, 0.667, 0.5777], ["Si", 0.8331, 0.0003, 0.5777], ["Si", 0.6655, 0.1666, 0.578], ["Si", 0.8341, 0.5005, 0.5786], ["Si", 0.0003, 0.8337, 0.5783], ["Si", 0.0004, 0.3341, 0.5783], ["C", 0.1667, 0.5, 0.5637], ["C", 0.3333, 0.8333, 0.5637], ["C", 0.1667, 1.0, 0.5637], ["C", 0.3333, 0.3333, 0.5637], ["C", 0.5, 0.6667, 0.5637], ["C", 0.5, 0.1667, 0.5637], ["C", 0.6667, 0.5, 0.5637], ["C", 0.8333, 0.8333, 0.5637], ["C", 0.6667, 1.0, 0.5637], ["C", 0.8333, 0.3333, 0.5637], ["C", 0.0, 0.6667, 0.5637], ["C", 0.0, 0.1667, 0.5637], ["Si", 0.1667, 0.5, 0.5197], ["Si", 0.3333, 0.8333, 0.5197], ["Si", 0.1667, 1.0, 0.5197], ["Si", 0.3333, 0.3333, 0.5197], ["Si", 0.5, 0.6667, 0.5197], ["Si", 0.5, 0.1667, 0.5197], ["Si", 0.6667, 0.5, 0.5197], ["Si", 0.8333, 0.8333, 0.5197], ["Si", 0.6667, 1.0, 0.5197], ["Si", 0.8333, 0.3333, 0.5197], ["Si", 0.0, 0.6667, 0.5197], ["Si", 0.0, 0.1667, 0.5197], ["C", 0.1667, 0.6667, 0.505], ["C", 0.3333, 0.0, 0.505], ["C", 0.1667, 0.1667, 0.505], ["C", 0.3333, 0.5, 0.505], ["C", 0.5, 0.8333, 0.505], ["C", 0.5, 0.3333, 0.505], ["C", 0.6667, 0.6667, 0.505], ["C", 0.8333, 0.0, 0.505], ["C", 0.6667, 0.1667, 0.505], ["C", 0.8333, 0.5, 0.505], ["C", 0.0, 0.8333, 0.505], ["C", 0.0, 0.3333, 0.505], ["Si", 0.1667, 0.6667, 0.4612], ["Si", 0.3333, 0.0, 0.4612], ["Si", 0.1667, 0.1667, 0.4612], ["Si", 0.3333, 0.5, 0.4612], ["Si", 0.5, 0.8333, 0.4612], ["Si", 0.5, 0.3333, 0.4612], ["Si", 0.6667, 0.6667, 0.4612], ["Si", 0.8333, 0.0, 0.4612], ["Si", 0.6667, 0.1667, 0.4612], ["Si", 0.8333, 0.5, 0.4612], ["Si", 0.0, 0.8333, 0.4612], ["Si", 0.0, 0.3333, 0.4612], ["C", 1.0, 0.5, 0.4467], ["C", 0.1667, 0.8333, 0.4467], ["C", 0.0, 0.0, 0.4467], ["C", 0.1667, 0.3333, 0.4467], ["C", 0.3333, 0.6667, 0.4467], ["C", 0.3333, 0.1667, 0.4467], ["C", 0.5, 0.5, 0.4467], ["C", 0.6667, 0.8333, 0.4467], ["C", 0.5, 1.0, 0.4467], ["C", 0.6667, 0.3333, 0.4467], ["C", 0.8333, 0.6667, 0.4467], ["C", 0.8333, 0.1667, 0.4467], ["Si", 1.0, 0.5, 0.4027], ["Si", 0.1667, 0.8333, 0.4027], ["Si", 0.0, 0.0, 0.4027], ["Si", 0.1667, 0.3333, 0.4027], ["Si", 0.3333, 0.6667, 0.4027], ["Si", 0.3333, 0.1667, 0.4027], ["Si", 0.5, 0.5, 0.4027], ["Si", 0.6667, 0.8333, 0.4027], ["Si", 0.5, 1.0, 0.4027], ["Si", 0.6667, 0.3333, 0.4027], ["Si", 0.8333, 0.6667, 0.4027], ["Si", 0.8333, 0.1667, 0.4027], ["C", 0.1667, 0.6667, 0.388], ["C", 0.3333, 0.0, 0.388], ["C", 0.1667, 0.1667, 0.388], ["C", 0.3333, 0.5, 0.388], ["C", 0.5, 0.8333, 0.388], ["C", 0.5, 0.3333, 0.388], ["C", 0.6667, 0.6667, 0.388], ["C", 0.8333, 0.0, 0.388], ["C", 0.6667, 0.1667, 0.388], ["C", 0.8333, 0.5, 0.388], ["C", 0.0, 0.8333, 0.388], ["C", 0.0, 0.3333, 0.388], ["H", 0.1667, 0.6667, 0.3632], ["H", 0.3333, 0.0, 0.3632], ["H", 0.1667, 0.1667, 0.3632], ["H", 0.3333, 0.5, 0.3632], ["H", 0.5, 0.8333, 0.3632], ["H", 0.5, 0.3333, 0.3632], ["H", 0.6667, 0.6667, 0.3632], ["H", 0.8333, 0.0, 0.3632], ["H", 0.6667, 0.1667, 0.3632], ["H", 0.8333, 0.5, 0.3632], ["H", 0.0, 0.8333, 0.3632], ["H", 0.0, 0.3333, 0.3632], ["Si", 0.0037, 0.508, 0.9999], ["Si", 0.1694, 0.8421, 0.001], ["Si", 0.0033, 0.004, 0.9991], ["Si", 0.1668, 0.3365, 0.999], ["Si", 0.3339, 0.6697, 0.0001], ["Si", 0.3397, 0.1734, 0.9984], ["Si", 0.5004, 0.5045, 0.9992], ["Si", 0.6601, 0.8344, 0.0002], ["Si", 0.4972, 0.0011, 0.9996], ["Si", 0.6742, 0.3352, 0.9986], ["Si", 0.8367, 0.671, 0.999], ["Si", 0.8333, 0.1638, 0.9993], ["C", 0.1693, 0.6724, 0.0148], ["C", 0.3351, 0.0062, 0.0152], ["C", 0.1698, 0.1712, 0.0139], ["C", 0.3334, 0.5028, 0.0146], ["C", 0.4967, 0.8352, 0.0155], ["C", 0.5062, 0.3392, 0.0137], ["C", 0.6681, 0.6696, 0.0139], ["C", 0.8331, 0.9985, 0.0146], ["C", 0.6669, 0.1661, 0.0142], ["C", 0.8362, 0.5043, 0.0146], ["C", 0.0006, 0.8367, 0.015], ["C", 0.9997, 0.3367, 0.0139], ["Si", 0.1672, 0.6676, 0.0584], ["Si", 0.3337, 0.0014, 0.0584], ["Si", 0.1673, 0.1674, 0.0578], ["Si", 0.3333, 0.5002, 0.0582], ["Si", 0.4993, 0.8337, 0.0586], ["Si", 0.5012, 0.3343, 0.0576], ["Si", 0.6672, 0.6671, 0.0579], ["Si", 0.8333, 0.9995, 0.0581], ["Si", 0.6666, 0.1665, 0.0579], ["Si", 0.8336, 0.5006, 0.0581], ["Si", 0.9997, 0.8339, 0.0583], ["Si", 0.9998, 0.3338, 0.0578], ["C", 0.1667, 0.5, 0.073], ["C", 0.3333, 0.8333, 0.073], ["C", 0.1667, 1.0, 0.073], ["C", 0.3333, 0.3333, 0.073], ["C", 0.5, 0.6667, 0.073], ["C", 0.5, 0.1667, 0.073], ["C", 0.6667, 0.5, 0.073], ["C", 0.8333, 0.8333, 0.073], ["C", 0.6667, 1.0, 0.073], ["C", 0.8333, 0.3333, 0.073], ["C", 0.0, 0.6667, 0.073], ["C", 0.0, 0.1667, 0.073], ["Si", 0.1667, 0.5, 0.117], ["Si", 0.3333, 0.8333, 0.117], ["Si", 0.1667, 1.0, 0.117], ["Si", 0.3333, 0.3333, 0.117], ["Si", 0.5, 0.6667, 0.117], ["Si", 0.5, 0.1667, 0.117], ["Si", 0.6667, 0.5, 0.117], ["Si", 0.8333, 0.8333, 0.117], ["Si", 0.6667, 1.0, 0.117], ["Si", 0.8333, 0.3333, 0.117], ["Si", 0.0, 0.6667, 0.117], ["Si", 0.0, 0.1667, 0.117], ["C", 0.1667, 0.6667, 0.1316], ["C", 0.3333, 0.0, 0.1316], ["C", 0.1667, 0.1667, 0.1316], ["C", 0.3333, 0.5, 0.1316], ["C", 0.5, 0.8333, 0.1316], ["C", 0.5, 0.3333, 0.1316], ["C", 0.6667, 0.6667, 0.1316], ["C", 0.8333, 0.0, 0.1316], ["C", 0.6667, 0.1667, 0.1316], ["C", 0.8333, 0.5, 0.1316], ["C", 0.0, 0.8333, 0.1316], ["C", 0.0, 0.3333, 0.1316], ["Si", 0.1667, 0.6667, 0.1755], ["Si", 0.3333, 0.0, 0.1755], ["Si", 0.1667, 0.1667, 0.1755], ["Si", 0.3333, 0.5, 0.1755], ["Si", 0.5, 0.8333, 0.1755], ["Si", 0.5, 0.3333, 0.1755], ["Si", 0.6667, 0.6667, 0.1755], ["Si", 0.8333, 0.0, 0.1755], ["Si", 0.6667, 0.1667, 0.1755], ["Si", 0.8333, 0.5, 0.1755], ["Si", 0.0, 0.8333, 0.1755], ["Si", 0.0, 0.3333, 0.1755], ["C", 1.0, 0.5, 0.19], ["C", 0.1667, 0.8333, 0.19], ["C", 0.0, 0.0, 0.19], ["C", 0.1667, 0.3333, 0.19], ["C", 0.3333, 0.6667, 0.19], ["C", 0.3333, 0.1667, 0.19], ["C", 0.5, 0.5, 0.19], ["C", 0.6667, 0.8333, 0.19], ["C", 0.5, 1.0, 0.19], ["C", 0.6667, 0.3333, 0.19], ["C", 0.8333, 0.6667, 0.19], ["C", 0.8333, 0.1667, 0.19], ["Si", 1.0, 0.5, 0.234], ["Si", 0.1667, 0.8333, 0.234], ["Si", 0.0, 0.0, 0.234], ["Si", 0.1667, 0.3333, 0.234], ["Si", 0.3333, 0.6667, 0.234], ["Si", 0.3333, 0.1667, 0.234], ["Si", 0.5, 0.5, 0.234], ["Si", 0.6667, 0.8333, 0.234], ["Si", 0.5, 1.0, 0.234], ["Si", 0.6667, 0.3333, 0.234], ["Si", 0.8333, 0.6667, 0.234], ["Si", 0.8333, 0.1667, 0.234], ["C", 0.1667, 0.6667, 0.2486], ["C", 0.3333, 0.0, 0.2486], ["C", 0.1667, 0.1667, 0.2486], ["C", 0.3333, 0.5, 0.2486], ["C", 0.5, 0.8333, 0.2486], ["C", 0.5, 0.3333, 0.2486], ["C", 0.6667, 0.6667, 0.2486], ["C", 0.8333, 0.0, 0.2486], ["C", 0.6667, 0.1667, 0.2486], ["C", 0.8333, 0.5, 0.2486], ["C", 0.0, 0.8333, 0.2486], ["C", 0.0, 0.3333, 0.2486], ["H", 0.1667, 0.6667, 0.2735], ["H", 0.3333, 0.0, 0.2735], ["H", 0.1667, 0.1667, 0.2735], ["H", 0.3333, 0.5, 0.2735], ["H", 0.5, 0.8333, 0.2735], ["H", 0.5, 0.3333, 0.2735], ["H", 0.6667, 0.6667, 0.2735], ["H", 0.8333, 0.0, 0.2735], ["H", 0.6667, 0.1667, 0.2735], ["H", 0.8333, 0.5, 0.2735], ["H", 0.0, 0.8333, 0.2735], ["H", 0.0, 0.3333, 0.2735], ["Sn", 0.8211, 0.1511, 0.7621], ["Sn", 0.6529, 0.188, 0.7025], ["O", 0.7262, 0.6322, 0.8399], ["O", 0.2428, 0.2679, 0.8147], ["O", 0.4965, 0.5214, 0.6733], ["Sn", 0.9186, 0.8765, 0.767], ["O", 0.0869, 0.5611, 0.7366], ["O", 0.2534, 0.1526, 0.8673], ["O", 0.6401, 0.0044, 0.9114], ["O", 0.9491, 0.1343, 0.8958], ["Sn", 0.5676, 0.7218, 0.7781], ["Sn", 0.3538, 0.3572, 0.7051], ["O", 0.6036, 0.3324, 0.8696], ["O", 0.2997, 0.8676, 0.7257], ["O", 0.316, 0.8527, 0.8364], ["Sn", 0.0681, 0.7316, 0.719], ["O", 0.9046, 0.5478, 0.9034], ["Sn", 0.0461, 0.3849, 0.7101], ["O", 0.001, 0.0171, 0.6724], ["O", 0.7931, 0.9642, 0.7779], ["O", 0.5917, 0.0651, 0.8476], ["O", 0.3455, 0.6943, 0.6773], ["O", 0.2472, 0.7878, 0.9097], ["Sn", 0.032, 0.702, 0.9351], ["O", 0.3415, 0.0091, 0.7904], ["Sn", 0.4928, 0.947, 0.808], ["O", 0.1699, 0.3428, 0.6756], ["O", 0.7387, 0.6924, 0.7763], ["O", 0.2445, 0.4363, 0.7309], ["O", 0.151, 0.4478, 0.9047], ["O", 0.6965, 0.3378, 0.9614], ["Sn", 0.8666, 0.6802, 0.8738], ["O", 0.0102, 0.0076, 0.9615], ["Sn", 0.4601, 0.8285, 0.7137], ["O", 0.2252, 0.5324, 0.8017], ["La", 0.1352, 0.3191, 0.8575], ["O", 0.4791, 0.9922, 0.9622], ["O", 0.0364, 0.9559, 0.805], ["O", 0.6745, 0.8405, 0.6735], ["O", 0.9947, 0.8375, 0.9065], ["O", 0.1305, 0.8118, 0.6762], ["Sn", 0.3155, 0.0535, 0.7464], ["O", 0.8393, 0.1525, 0.9624], ["O", 0.8629, 0.2743, 0.8589], ["O", 0.832, 0.8549, 0.7234], ["O", 0.8577, 0.6241, 0.7303], ["La", 0.595, 0.4117, 0.9237], ["O", 0.0118, 0.3079, 0.7798], ["Sn", 0.6905, 0.6519, 0.7066], ["O", 0.8207, 0.6709, 0.6723], ["O", 0.167, 0.3464, 0.9613], ["O", 0.3562, 0.3512, 0.9111], ["O", 0.5452, 0.7828, 0.8229], ["Sn", 0.1554, 0.8692, 0.8147], ["La", 0.1984, 0.0973, 0.9201], ["Sn", 0.705, 0.2841, 0.8332], ["O", 0.2881, 0.2289, 0.7454], ["O", 0.6678, 0.3362, 0.6736], ["O", 0.5104, 0.0068, 0.676], ["O", 0.6313, 0.8286, 0.9631], ["Sn", 0.2525, 0.3781, 0.7769], ["La", 0.8081, 0.8923, 0.9274], ["O", 0.3374, 0.1957, 0.6769], ["O", 0.4719, 0.8389, 0.768], ["O", 0.8234, 0.1698, 0.6729], ["O", 0.8514, 0.4429, 0.8046], ["Sn", 0.3239, 0.4988, 0.932], ["O", 0.5409, 0.2928, 0.8104], ["La", 0.668, 0.442, 0.7676], ["La", 0.9193, 0.3233, 0.9258], ["O", 0.354, 0.1823, 0.9612], ["O", 0.5406, 0.7031, 0.7283], ["Sn", 0.5815, 0.6785, 0.8611], ["O", 0.9702, 0.1737, 0.7259], ["O", 0.847, 0.6764, 0.9609], ["O", 0.6727, 0.1429, 0.7924], ["O", 0.0501, 0.7348, 0.8511], ["Sn", 0.4206, 0.3054, 0.8439], ["Sn", 0.048, 0.5204, 0.7844], ["O", 0.4672, 0.5063, 0.7815], ["O", 0.0157, 0.529, 0.9618], ["Sn", 0.4513, 0.8487, 0.9303], ["O", 0.1707, 0.8541, 0.9633], ["O", 0.6889, 0.6439, 0.9006], ["O", 0.4082, 0.4841, 0.8546], ["O", 0.5218, 0.1805, 0.7358], ["O", 0.3341, 0.6677, 0.9612], ["O", 0.5568, 0.4535, 0.723], ["O", 0.0028, 0.4894, 0.6762], ["Sn", 0.2064, 0.6718, 0.8669], ["Sn", 0.752, 0.0606, 0.8719], ["O", 0.824, 0.3091, 0.7317], ["O", 0.4927, 0.5125, 0.9614], ["O", 0.6685, 0.0163, 0.7224], ["O", 0.7528, 0.8779, 0.8697], ["O", 0.4548, 0.6891, 0.9038], ["Sn", 0.8425, 0.0103, 0.6972], ["O", 0.0724, 0.7173, 0.782], ["O", 0.0977, 0.9207, 0.74]]}, "structure_after_r2scan": {"lattice_angstrom": [[9.228, 5.328, 0.0], [-9.228, 5.328, 0.0], [0.0, 0.0, 43.043]], "sites_fractional": [["Si", 0.0042, 0.4977, 0.6391], ["Si", 0.1616, 0.8253, 0.6389], ["Si", 0.0042, 0.9986, 0.6348], ["Si", 0.1688, 0.3309, 0.6365], ["Si", 0.3362, 0.6657, 0.6378], ["Si", 0.3356, 0.1667, 0.638], ["Si", 0.5016, 0.4989, 0.636], ["Si", 0.6667, 0.8306, 0.635], ["Si", 0.5012, 0.9961, 0.637], ["Si", 0.6692, 0.3309, 0.6372], ["Si", 0.833, 0.6655, 0.6353], ["Si", 0.8342, 0.1641, 0.6351], ["C", 0.168, 0.6634, 0.6233], ["C", 0.3323, 0.9963, 0.6246], ["C", 0.1707, 0.1667, 0.6217], ["C", 0.334, 0.4986, 0.6224], ["C", 0.5004, 0.8313, 0.6219], ["C", 0.5026, 0.3319, 0.6225], ["C", 0.6661, 0.6648, 0.6212], ["C", 0.8345, 0.9979, 0.6214], ["C", 0.6667, 0.1637, 0.622], ["C", 0.8369, 0.4981, 0.6232], ["C", 0.0013, 0.8308, 0.6215], ["C", 0.0015, 0.3316, 0.6228], ["Si", 0.1665, 0.6659, 0.579], ["Si", 0.3327, 0.9991, 0.5793], ["Si", 0.168, 0.1671, 0.5781], ["Si", 0.3333, 0.4998, 0.5784], ["Si", 0.4996, 0.8328, 0.5781], ["Si", 0.5004, 0.3329, 0.5785], ["Si", 0.6662, 0.6662, 0.5777], ["Si", 0.8333, 0.9995, 0.5777], ["Si", 0.6662, 0.166, 0.5782], ["Si", 0.8345, 0.4996, 0.5788], ["Si", 0.0007, 0.8327, 0.5781], ["Si", 0.0006, 0.3336, 0.5784], ["C", 0.1667, 0.5, 0.5637], ["C", 0.3333, 0.8333, 0.5637], ["C", 0.1667, 1.0, 0.5637], ["C", 0.3333, 0.3333, 0.5637], ["C", 0.5, 0.6667, 0.5637], ["C", 0.5, 0.1667, 0.5637], ["C", 0.6667, 0.5, 0.5637], ["C", 0.8333, 0.8333, 0.5637], ["C", 0.6667, 1.0, 0.5637], ["C", 0.8333, 0.3333, 0.5637], ["C", 0.0, 0.6667, 0.5637], ["C", 0.0, 0.1667, 0.5637], ["Si", 0.1667, 0.5, 0.5197], ["Si", 0.3333, 0.8333, 0.5197], ["Si", 0.1667, 1.0, 0.5197], ["Si", 0.3333, 0.3333, 0.5197], ["Si", 0.5, 0.6667, 0.5197], ["Si", 0.5, 0.1667, 0.5197], ["Si", 0.6667, 0.5, 0.5197], ["Si", 0.8333, 0.8333, 0.5197], ["Si", 0.6667, 1.0, 0.5197], ["Si", 0.8333, 0.3333, 0.5197], ["Si", 0.0, 0.6667, 0.5197], ["Si", 0.0, 0.1667, 0.5197], ["C", 0.1667, 0.6667, 0.505], ["C", 0.3333, 0.0, 0.505], ["C", 0.1667, 0.1667, 0.505], ["C", 0.3333, 0.5, 0.505], ["C", 0.5, 0.8333, 0.505], ["C", 0.5, 0.3333, 0.505], ["C", 0.6667, 0.6667, 0.505], ["C", 0.8333, 0.0, 0.505], ["C", 0.6667, 0.1667, 0.505], ["C", 0.8333, 0.5, 0.505], ["C", 0.0, 0.8333, 0.505], ["C", 0.0, 0.3333, 0.505], ["Si", 0.1667, 0.6667, 0.4612], ["Si", 0.3333, 0.0, 0.4612], ["Si", 0.1667, 0.1667, 0.4612], ["Si", 0.3333, 0.5, 0.4612], ["Si", 0.5, 0.8333, 0.4612], ["Si", 0.5, 0.3333, 0.4612], ["Si", 0.6667, 0.6667, 0.4612], ["Si", 0.8333, 0.0, 0.4612], ["Si", 0.6667, 0.1667, 0.4612], ["Si", 0.8333, 0.5, 0.4612], ["Si", 0.0, 0.8333, 0.4612], ["Si", 0.0, 0.3333, 0.4612], ["C", 1.0, 0.5, 0.4467], ["C", 0.1667, 0.8333, 0.4467], ["C", 0.0, 0.0, 0.4467], ["C", 0.1667, 0.3333, 0.4467], ["C", 0.3333, 0.6667, 0.4467], ["C", 0.3333, 0.1667, 0.4467], ["C", 0.5, 0.5, 0.4467], ["C", 0.6667, 0.8333, 0.4467], ["C", 0.5, 1.0, 0.4467], ["C", 0.6667, 0.3333, 0.4467], ["C", 0.8333, 0.6667, 0.4467], ["C", 0.8333, 0.1667, 0.4467], ["Si", 1.0, 0.5, 0.4027], ["Si", 0.1667, 0.8333, 0.4027], ["Si", 0.0, 0.0, 0.4027], ["Si", 0.1667, 0.3333, 0.4027], ["Si", 0.3333, 0.6667, 0.4027], ["Si", 0.3333, 0.1667, 0.4027], ["Si", 0.5, 0.5, 0.4027], ["Si", 0.6667, 0.8333, 0.4027], ["Si", 0.5, 1.0, 0.4027], ["Si", 0.6667, 0.3333, 0.4027], ["Si", 0.8333, 0.6667, 0.4027], ["Si", 0.8333, 0.1667, 0.4027], ["C", 0.1667, 0.6667, 0.388], ["C", 0.3333, 0.0, 0.388], ["C", 0.1667, 0.1667, 0.388], ["C", 0.3333, 0.5, 0.388], ["C", 0.5, 0.8333, 0.388], ["C", 0.5, 0.3333, 0.388], ["C", 0.6667, 0.6667, 0.388], ["C", 0.8333, 0.0, 0.388], ["C", 0.6667, 0.1667, 0.388], ["C", 0.8333, 0.5, 0.388], ["C", 0.0, 0.8333, 0.388], ["C", 0.0, 0.3333, 0.388], ["H", 0.1667, 0.6667, 0.3632], ["H", 0.3333, 0.0, 0.3632], ["H", 0.1667, 0.1667, 0.3632], ["H", 0.3333, 0.5, 0.3632], ["H", 0.5, 0.8333, 0.3632], ["H", 0.5, 0.3333, 0.3632], ["H", 0.6667, 0.6667, 0.3632], ["H", 0.8333, 0.0, 0.3632], ["H", 0.6667, 0.1667, 0.3632], ["H", 0.8333, 0.5, 0.3632], ["H", 0.0, 0.8333, 0.3632], ["H", 0.0, 0.3333, 0.3632], ["Si", 0.9999, 0.5001, 0.0019], ["Si", 0.1665, 0.8362, 0.0008], ["Si", 0.9991, 0.9999, 0.9986], ["Si", 0.163, 0.3358, 0.9989], ["Si", 0.3327, 0.6686, 0.0001], ["Si", 0.3358, 0.1705, 0.9981], ["Si", 0.4979, 0.5008, 0.9986], ["Si", 0.66, 0.8344, 0.0005], ["Si", 0.4984, 0.0031, 0.0002], ["Si", 0.6684, 0.3343, 0.9987], ["Si", 0.8313, 0.6676, 0.0012], ["Si", 0.8308, 0.1647, 0.001], ["C", 0.1672, 0.6687, 0.0146], ["C", 0.3321, 0.003, 0.0143], ["C", 0.1663, 0.1691, 0.0126], ["C", 0.3319, 0.501, 0.0137], ["C", 0.4961, 0.8348, 0.0151], ["C", 0.5013, 0.3363, 0.0134], ["C", 0.6638, 0.6676, 0.0137], ["C", 0.8315, 0.9976, 0.0143], ["C", 0.6653, 0.1677, 0.0147], ["C", 0.833, 0.5014, 0.0148], ["C", 0.999, 0.8343, 0.0148], ["C", 0.9984, 0.3333, 0.0151], ["Si", 0.1672, 0.6672, 0.0586], ["Si", 0.333, 0.0008, 0.0582], ["Si", 0.1666, 0.1671, 0.0575], ["Si", 0.333, 0.4998, 0.058], ["Si", 0.4991, 0.8336, 0.0587], ["Si", 0.5002, 0.3338, 0.0577], ["Si", 0.666, 0.6665, 0.0582], ["Si", 0.8331, 0.9991, 0.0583], ["Si", 0.6662, 0.167, 0.0583], ["Si", 0.8329, 0.4998, 0.0586], ["Si", 0.9998, 0.8338, 0.0585], ["Si", 0.9998, 0.3331, 0.0587], ["C", 0.1667, 0.5, 0.073], ["C", 0.3333, 0.8333, 0.073], ["C", 0.1667, 1.0, 0.073], ["C", 0.3333, 0.3333, 0.073], ["C", 0.5, 0.6667, 0.073], ["C", 0.5, 0.1667, 0.073], ["C", 0.6667, 0.5, 0.073], ["C", 0.8333, 0.8333, 0.073], ["C", 0.6667, 1.0, 0.073], ["C", 0.8333, 0.3333, 0.073], ["C", 0.0, 0.6667, 0.073], ["C", 0.0, 0.1667, 0.073], ["Si", 0.1667, 0.5, 0.117], ["Si", 0.3333, 0.8333, 0.117], ["Si", 0.1667, 1.0, 0.117], ["Si", 0.3333, 0.3333, 0.117], ["Si", 0.5, 0.6667, 0.117], ["Si", 0.5, 0.1667, 0.117], ["Si", 0.6667, 0.5, 0.117], ["Si", 0.8333, 0.8333, 0.117], ["Si", 0.6667, 1.0, 0.117], ["Si", 0.8333, 0.3333, 0.117], ["Si", 0.0, 0.6667, 0.117], ["Si", 0.0, 0.1667, 0.117], ["C", 0.1667, 0.6667, 0.1316], ["C", 0.3333, 0.0, 0.1316], ["C", 0.1667, 0.1667, 0.1316], ["C", 0.3333, 0.5, 0.1316], ["C", 0.5, 0.8333, 0.1316], ["C", 0.5, 0.3333, 0.1316], ["C", 0.6667, 0.6667, 0.1316], ["C", 0.8333, 0.0, 0.1316], ["C", 0.6667, 0.1667, 0.1316], ["C", 0.8333, 0.5, 0.1316], ["C", 0.0, 0.8333, 0.1316], ["C", 0.0, 0.3333, 0.1316], ["Si", 0.1667, 0.6667, 0.1755], ["Si", 0.3333, 0.0, 0.1755], ["Si", 0.1667, 0.1667, 0.1755], ["Si", 0.3333, 0.5, 0.1755], ["Si", 0.5, 0.8333, 0.1755], ["Si", 0.5, 0.3333, 0.1755], ["Si", 0.6667, 0.6667, 0.1755], ["Si", 0.8333, 0.0, 0.1755], ["Si", 0.6667, 0.1667, 0.1755], ["Si", 0.8333, 0.5, 0.1755], ["Si", 0.0, 0.8333, 0.1755], ["Si", 0.0, 0.3333, 0.1755], ["C", 1.0, 0.5, 0.19], ["C", 0.1667, 0.8333, 0.19], ["C", 0.0, 0.0, 0.19], ["C", 0.1667, 0.3333, 0.19], ["C", 0.3333, 0.6667, 0.19], ["C", 0.3333, 0.1667, 0.19], ["C", 0.5, 0.5, 0.19], ["C", 0.6667, 0.8333, 0.19], ["C", 0.5, 1.0, 0.19], ["C", 0.6667, 0.3333, 0.19], ["C", 0.8333, 0.6667, 0.19], ["C", 0.8333, 0.1667, 0.19], ["Si", 1.0, 0.5, 0.234], ["Si", 0.1667, 0.8333, 0.234], ["Si", 0.0, 0.0, 0.234], ["Si", 0.1667, 0.3333, 0.234], ["Si", 0.3333, 0.6667, 0.234], ["Si", 0.3333, 0.1667, 0.234], ["Si", 0.5, 0.5, 0.234], ["Si", 0.6667, 0.8333, 0.234], ["Si", 0.5, 1.0, 0.234], ["Si", 0.6667, 0.3333, 0.234], ["Si", 0.8333, 0.6667, 0.234], ["Si", 0.8333, 0.1667, 0.234], ["C", 0.1667, 0.6667, 0.2486], ["C", 0.3333, 0.0, 0.2486], ["C", 0.1667, 0.1667, 0.2486], ["C", 0.3333, 0.5, 0.2486], ["C", 0.5, 0.8333, 0.2486], ["C", 0.5, 0.3333, 0.2486], ["C", 0.6667, 0.6667, 0.2486], ["C", 0.8333, 0.0, 0.2486], ["C", 0.6667, 0.1667, 0.2486], ["C", 0.8333, 0.5, 0.2486], ["C", 0.0, 0.8333, 0.2486], ["C", 0.0, 0.3333, 0.2486], ["H", 0.1667, 0.6667, 0.2735], ["H", 0.3333, 0.0, 0.2735], ["H", 0.1667, 0.1667, 0.2735], ["H", 0.3333, 0.5, 0.2735], ["H", 0.5, 0.8333, 0.2735], ["H", 0.5, 0.3333, 0.2735], ["H", 0.6667, 0.6667, 0.2735], ["H", 0.8333, 0.0, 0.2735], ["H", 0.6667, 0.1667, 0.2735], ["H", 0.8333, 0.5, 0.2735], ["H", 0.0, 0.8333, 0.2735], ["H", 0.0, 0.3333, 0.2735], ["Sn", 0.8459, 0.1261, 0.7617], ["Sn", 0.6673, 0.1681, 0.7019], ["O", 0.7798, 0.6121, 0.8364], ["O", 0.2558, 0.2189, 0.8161], ["O", 0.5053, 0.5031, 0.6742], ["Sn", 0.9305, 0.8356, 0.7681], ["O", 0.1036, 0.529, 0.7389], ["O", 0.3063, 0.135, 0.8723], ["O", 0.6816, 0.0018, 0.9113], ["O", 0.9814, 0.1099, 0.8955], ["Sn", 0.5556, 0.6662, 0.7746], ["Sn", 0.3688, 0.3345, 0.704], ["O", 0.6335, 0.3084, 0.8674], ["O", 0.3182, 0.8298, 0.7247], ["O", 0.3447, 0.8032, 0.8374], ["Sn", 0.0829, 0.6914, 0.7153], ["O", 0.8972, 0.5084, 0.9078], ["Sn", 0.0603, 0.3645, 0.7095], ["O", 0.009, 0.006, 0.6722], ["O", 0.8504, 0.9617, 0.7806], ["O", 0.6179, 0.0307, 0.8472], ["O", 0.3464, 0.6718, 0.6758], ["O", 0.3185, 0.8489, 0.9082], ["Sn", 0.9978, 0.6644, 0.941], ["O", 0.3595, 0.9677, 0.7927], ["Sn", 0.5221, 0.9131, 0.8081], ["O", 0.1758, 0.332, 0.6752], ["O", 0.7368, 0.6532, 0.7735], ["O", 0.2557, 0.3946, 0.7319], ["O", 0.1732, 0.4978, 0.8989], ["O", 0.6788, 0.3406, 0.961], ["Sn", 0.888, 0.6338, 0.8744], ["O", 0.0004, 0.9918, 0.9605], ["Sn", 0.4849, 0.8087, 0.7072], ["O", 0.2043, 0.4871, 0.8236], ["La", 0.1765, 0.3108, 0.8593], ["O", 0.4926, 0.0027, 0.9625], ["O", 0.0456, 0.8942, 0.808], ["O", 0.6679, 0.8343, 0.6739], ["O", 0.9978, 0.7977, 0.9066], ["O", 0.1422, 0.8073, 0.6763], ["Sn", 0.3296, 0.0044, 0.7474], ["O", 0.8354, 0.161, 0.9638], ["O", 0.8888, 0.2489, 0.8584], ["O", 0.8404, 0.8312, 0.7245], ["O", 0.8738, 0.5961, 0.7293], ["La", 0.561, 0.3668, 0.9208], ["O", 0.0497, 0.2828, 0.78], ["Sn", 0.7045, 0.6242, 0.7085], ["O", 0.8286, 0.6701, 0.6725], ["O", 0.1577, 0.3532, 0.9604], ["O", 0.3171, 0.3398, 0.909], ["O", 0.5725, 0.7444, 0.8198], ["Sn", 0.1765, 0.8215, 0.8175], ["La", 0.1951, 0.055, 0.9204], ["Sn", 0.7273, 0.2503, 0.8326], ["O", 0.2943, 0.1767, 0.7445], ["O", 0.6734, 0.3216, 0.6751], ["O", 0.5176, 0.9927, 0.6758], ["O", 0.6361, 0.828, 0.9623], ["Sn", 0.253, 0.2985, 0.7745], ["La", 0.8036, 0.8474, 0.9265], ["O", 0.3409, 0.1758, 0.6761], ["O", 0.4816, 0.8024, 0.7691], ["O", 0.8331, 0.1594, 0.6742], ["O", 0.8706, 0.4012, 0.803], ["Sn", 0.325, 0.5018, 0.9331], ["O", 0.5639, 0.2572, 0.808], ["La", 0.698, 0.4004, 0.7646], ["La", 0.9297, 0.2996, 0.9255], ["O", 0.3467, 0.1762, 0.9602], ["O", 0.545, 0.6712, 0.7262], ["Sn", 0.6259, 0.65, 0.8541], ["O", 0.9844, 0.1534, 0.7251], ["O", 0.8323, 0.6681, 0.9624], ["O", 0.6967, 0.1085, 0.792], ["O", 0.0888, 0.6919, 0.857], ["Sn", 0.4453, 0.2681, 0.8415], ["Sn", 0.0776, 0.4843, 0.7899], ["O", 0.4501, 0.4588, 0.7834], ["O", 0.0062, 0.5046, 0.9633], ["Sn", 0.4898, 0.8635, 0.933], ["O", 0.1608, 0.8325, 0.9621], ["O", 0.6963, 0.6074, 0.8967], ["O", 0.4527, 0.4547, 0.8532], ["O", 0.5337, 0.1483, 0.7363], ["O", 0.3394, 0.6715, 0.9607], ["O", 0.5656, 0.4262, 0.725], ["O", 0.018, 0.4919, 0.6783], ["Sn", 0.2714, 0.6937, 0.8774], ["Sn", 0.7879, 0.0389, 0.8712], ["O", 0.8357, 0.2852, 0.7331], ["O", 0.4907, 0.5032, 0.9597], ["O", 0.6817, 0.9927, 0.723], ["O", 0.7744, 0.8505, 0.8682], ["O", 0.4536, 0.6883, 0.9023], ["Sn", 0.8508, 0.9864, 0.6973], ["O", 0.0984, 0.6747, 0.7855], ["O", 0.1098, 0.8697, 0.7425]]}, "definitions": "The barrier for holes is the channel's valence edge less the insulator's, and that for electrons is the insulator's conduction edge less the channel's. By our own rule, the glass's valence edge passes over one filled level for every 20 anions, which in oxides usually puts it 0.2 to 0.7 eV under the highest, and with nitrogen can put it further. Its conduction edge passes over up to as many empty levels that are spread over fewer than ten atoms.", "run_times": ["r²SCAN and HSE06 on the channel's crystal (8 atoms): 8 s on 16 vCPUs (Intel Xeon).", "melt, quench and vibrations of the glass with PET-MAD, 6 runs (116 atoms): 1,493 to 1,889 s each on 4 vCPUs (AMD EPYC, Intel Xeon).", "r²SCAN relaxation of the glass in the DFT code, 6 runs (116 atoms): 153 to 797 s each on 16 vCPUs (AMD EPYC, Intel Xeon).", "levels of the glass in the DFT code, once with HSE06 and twice with dielectric-dependent PBE0, 6 runs (116 atoms): 384 to 1,039 s each on 16 vCPUs (AMD EPYC, Intel Xeon).", "melt and quench of the insulator on the channel with PET-MAD, 10 runs (267 atoms): 679 to 1,746 s each on 16 vCPUs (AMD EPYC, Intel Xeon).", "r²SCAN relaxation of the stack in the DFT code, 10 runs (363 atoms): 185 to 957 s each on 16 vCPUs (AMD EPYC, Intel Xeon)."]}